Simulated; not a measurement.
{"formula": "Nb2Co2Au", "space_group": "P4/mbm", "property": "optical response and colour of a metal", "method": {"name": "r²SCAN", "program": "dft", "known_error": "In our tests on 21 metals, its reflectance near 633 nm missed the measured one by 4 percentage points in the median, but by 19 to 28 in copper, TiN and AuAl₂, and in an earlier test by 38 in VN."}, "notes": ["The spectrum is that of independent particles, without local fields or spin–orbit coupling. The free electrons' damping isn't calculated, but taken as 0.1 eV. The transitions between bands are smeared by 0.1 eV, and their lifetimes, which would smooth peaks and dips, are left out.", "A reflectance is a flat surface's at normal incidence, and the colour is that of its mirror reflection in daylight. They and ε are means over polarisations. The film is free-standing and has that mean ε, and the sunlight is AM1.5G. The sphere is far smaller than the wavelength, and a value for a range is a mean over photon energy. The dip is the lowest clear local minimum from 390 to 750 nm, and its place is only rough.", "r²SCAN puts the filled d bands of Au too high, so any transitions from them begin too low, in a true metal by some tenths of an eV. These are the figures of the magnetic order that is given, and can change much with that order. The plasma energy and colour can be far off if the moments are false.", "The lowest plasmon is taken as the first energy at which ε₁ rises through zero with an ε₂ under 2, or under 5 if that zero is sharp. The strongest peak of energy loss can lie far higher. Over 8 eV ε₁ often grazes zero, so the plasmon can be many eV wide, and another zero could have counted. Its energy hasn't been tested against measurement.", "The remaining notes are on the crystal's structure and ground state.", "r²SCAN puts the magnetic metals Cr, Fe and Co too low in energy beside many of their compounds, so one that has been made can seem unstable, most of all where that element is among its competing phases.", "r²SCAN can give a metal moments that are too large, or that the real one lacks, and can choose the wrong order."], "values": {"unscreened_plasma_energy_of_free_electrons_eV": 2.8, "least_unscreened_plasma_energy_over_polarisations_eV": 2.45, "polarisation_of_plasmon_and_onset": "along c", "lowest_plasmon_eV": 14.61, "interband_onset_eV": null, "reflectance_percent": {"450 nm": 57, "550 nm": 55, "633 nm": 53, "650 nm": 53}, "permittivity_at_633_nm": {"ε1": 13, "ε2": 26}, "dip_in_reflectance": {"wavelength_nm": 660, "reflectance_percent": 53}, "interband_ε2": {"0.5 eV": 66, "0.75 eV": 38, "1 eV": 35, "1.25 eV": 33, "1.5 eV": 26, "2 eV": 26, "3 eV": 28, "5 eV": 11}, "colour_CIELAB": {"L*": 79, "a*": 0, "b*": -2, "C*": 2}, "sunlight_absorbed_by_an_opaque_piece_percent": 43, "daylight_through_a_10_nm_film_percent": 15, "width_of_hyperbolic_range_eV": 0.0, "absorption_of_a_small_sphere_in_water_um2_per_um3": {"400 to 700 nm": 8.1, "700 to 1350 nm": 3.9}, "mean_interband_ε2_from_800_to_2500_nm": 37}, "structure": {"cell": {"a": 6.973, "c": 3.033}, "sites": [["Nb", "4g", 0.1679, 0.6679, 0], ["Co", "4h", 0.3693, 0.8693, 0.5], ["Au", "2b", 0, 0, 0.5]], "relaxed_in": "r²SCAN", "starting_structure": "a calculated one from the Open Quantum Materials Database"}, "ground_state": {"method": "r²SCAN", "program": "dft", "energy_above_hull_meV_per_atom": 12, "magnetic_order": "antiferromagnetic"}, "notes_on_the_results": {"notes": ["The free electrons' plasma energy is 2.80 eV (2.5 across c and 3.4 along c). The plasmon is given for light polarised along c, where the crystal conducts best. That polarisation's ε₁ first rises through zero at 0.86 eV, but with an ε₂ of 39 that is too damped to count as a plasmon. The lowest zero that is sharp, or has little loss, is the plasmon at 14.61 eV.", "For light polarised along c, the ε₂ of the transitions between bands is already over 1 at 0.3 eV, the lowest energy that is looked at, so no onset is given. A clear window, in which it stays under 1 just above the plasmon, is looked for only where the plasmon lies under 5 eV.", "The absorption of a small sphere of it in water has no strong, clear peak between 0.5 and 5 eV, but rises to 47 μm² per μm³ by 5 eV. The sphere's plasmon needs ε₁ near −3.5 and a small ε₂.", "From 0.51 eV to 0.86 eV, ε₁ is negative for one polarisation and positive for another, and that is the widest of several such stretches. But to count as hyperbolic it has to be larger in size than ε₂ in both, and no such range is 0.05 eV wide. Within that stretch it comes nearest at 0.72 eV, where ε is 7.7 + 38i across c and −9.3 + 50i along c."]}, "run_times": {"this_property": ["r²SCAN single point with independent-particle optics (10 atoms, 550 k-points, 275-point k-mesh for the optics, 167 bands, k·p interpolation between the k-points, spin-polarised): 97 s on 16 vCPUs (AMD EPYC)."]}}